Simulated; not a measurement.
{"formula": "LiTbSe2", "space_group": "R-3m", "property": "point defect", "of": {"defect": "N on Se's site"}, "method": {"name": "HSE06 supercell at one k-point, with the atoms held where r²SCAN left them after a search in PBEsol, and corrected for its size", "program": "VASP 6.6.1, with our DFT code for the band gap and the permittivities, and pydefect 0.10.1 for the correction", "known_error": "Only two deep acceptors' levels were checked, which were 0.06 and 0.13 eV deeper than measured; it binds localised holes less deeply than our study in r²SCAN, by up to 2 eV in the widest gaps."}, "notes": ["Charges from +1 to −1 were calculated, in a supercell of 48 atoms whose images lie 10.7 Å apart. There, at one mean-value k-point, away from Γ, VASP relaxed nine defect structures with PBEsol, and then, with r²SCAN, the best at each charge that the defect held. A relaxation stops, often at its first step in the second functional, once it is predicted to gain under 4 meV more in the first or 8 meV in the second, and that gain is counted. One that runs out of steps may have up to 50 meV left. The size correction (after Kumagai and Oba) uses a static permittivity of 17 to 21 by axis.", "Only the nearest neighbours are listed, so longer bonds may be left out.", "The remaining notes are on the crystal's structure and ground state.", "Tb is calculated as trivalent, with its 4f electrons held in the core, so their moment and levels are left out. Its PAW file is pslibrary's, regenerated with an added f projector that was set by agreement with VASP.", "The gap in r²SCAN is typically 20 to 30% too narrow, by our tests."], "caution": "The crystal's structure or ground state is in some doubt; see the notes after the results.", "structure": {"cell": {"a": 4.074, "c": 19.484}, "sites": [["Li", "3a", 0, 0, 0], ["Tb", "3b", 0, 0, 0.5], ["Se", "6c", 0, 0, 0.2507]], "relaxed_in": "r²SCAN", "starting_structure": "a calculated one from the Materials Project"}, "values": {"host_band_gap_eV": 2.31, "stable_charges": [0, -1], "further_charges_may_be_stable": true, "transition_levels": [{"charges": "0/-1", "above_valence_band_eV": 0.1, "below_conduction_band_eV": 2.21}]}, "ground_state": {"method": "r²SCAN", "program": "our DFT code", "energy_above_hull_meV_per_atom": 0, "magnetic_order_without_4f_moments": "none"}, "notes_on_the_results": {"notes": ["VASP then ran HSE06 on two of the defect's structures and on the perfect cell, with the atoms held. Those are the states that were stable in r²SCAN or might become so, and the hybrid hasn't tested any other charge. The valence-band top is the perfect cell's highest level, moved by r²SCAN's step from its k-point to the true top, and the gap of 2.3 eV is HSE06's by our DFT code. The 4f electrons of Tb are held in the core, so any band edge, level or trapping that they would bring is left out.", "As the Fermi level rises through the gap, the defect's charge goes from 0 to −1. (0/−1) lies 0.10 eV above the valence-band top and 2.21 eV below the conduction-band bottom. No positive state was found to be stable in the gap (but no starting structure put a second hole into the first one's distortion).", "Counting from the valence-band top, the study from r²SCAN's energies, in the same gap, has (0/−1) at 0.18 eV. That study's energy at a charge of 0 isn't plain r²SCAN's, whose self-interaction tends to spread a carrier. The trapped hole's energy is taken from its orbital, as calculated in the same structure without that carrier.", "At a charge of −1, it has 3 Tb at 2.18 Å, where Se had 3 Li at 2.85 Å and 3 Tb at 2.87 Å (of which 3 Li are now 3.54 to 3.63 Å away), and lies 0.8 Å off the site. At a charge of 0, with one unpaired electron and 74% of the atoms' spin on one N, it has 3 Tb at 2.28 Å, where Se had 3 Li at 2.85 Å and 3 Tb at 2.87 Å (of which 3 Li are now 3.58 to 3.63 Å away), and lies 0.8 Å off the site.", "The remaining notes are on the crystal's structure and ground state.", "Learned potentials relaxed some other structures of this formula and put them higher, and DFT didn't calculate them, so one may still be lower."]}, "run_times": {"this_property": ["Our DFT code, r²SCAN single point (4 atoms, 108 k-points): 7 s on 4 vCPUs (AMD EPYC).", "Our DFT code, HSE06 single point with band energies (4 atoms, 108 k-points, bands at 1 k-point): 25 s on 16 vCPUs (AMD EPYC).", "Our DFT code, r²SCAN single point with band energies (4 atoms, 196 k-points, bands at 4 k-points): 8 s on 4 vCPUs (AMD EPYC).", "Our DFT code, r²SCAN DFPT Γ-point phonons, permittivity and Born charges with their ground state (4 atoms, 108 k-points, 864-point k-mesh for the field's response in a reduced basis, 1,176-point k-mesh for the sum of the electric susceptibility): 3.1 min on 4 vCPUs (Intel Xeon 6975P-C).", "Our DFT code, r²SCAN DFPT Γ-point phonons with their ground state (4 atoms, 392 k-points): 1.7 min on 4 vCPUs (Intel Xeon 6975P-C).", "pydefect, finite-size charge corrections, 12 runs: 2 to 4 s each on 4 vCPUs, summing to 39 s.", "Its runs, timed or not, include those on the perfect crystal, and the semilocal search for the defect's structures."]}}